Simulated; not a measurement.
{"formula": "NiSiO3", "space_group": "C2/c", "property": "refractive index and optical absorption", "method": {"name": "r²SCAN+U by independent particles, moved to HSE06's gap, without excitons, local fields, phonons or spin–orbit coupling", "program": "dft", "known_error": "We have no test on magnets, and in our tests on 54 other crystals with direct gaps over 1.2 eV, it missed the refractive index measured below the gap by 3% on average."}, "notes": ["In a magnet one shift for all transitions is crude, and those within an ion's own shell, which colour many such crystals, are missing.", "The onsets share the error of HSE06's gap. In our tests on 44 magnetic insulators of 3d metals, HSE06 missed the measured gap, mostly an edge of absorption, by 0.7 eV on average, and was usually too wide.", "The remaining notes are on the crystal's structure and ground state.", "In our tests on oxides of divalent Mn or Ni, the gap in r²SCAN with a U was mostly too narrow, by up to 1.8 eV.", "r²SCAN+U can choose the wrong magnetic order, or give one to a crystal that really has none."], "structure": {"cell": {"a": 10.001, "b": 8.779, "c": 5.296, "beta": 112.58}, "sites": [["Ni", "4e", 0, 0.0949, 0.25], ["Ni", "4e", 0, 0.7449, 0.25], ["Si", "8f", 0.2063, 0.4099, 0.2017], ["O", "8f", 0.1177, 0.0913, 0.6648], ["O", "8f", 0.123, 0.2506, 0.1537], ["O", "8f", 0.1512, 0.475, 0.8856]], "relaxed_in": "r²SCAN+U (U = 2.4 eV on Ni)", "starting_structure": "a calculated one from the Open Quantum Materials Database"}, "values": {"refractive_index_at_long_wavelengths": 1.74, "electronic_permittivity": 3.01, "refractive_index_at_589_nm": 1.76, "refractive_index_at_589_nm_by_polarisation": {"at 27° from a": 1.73, "along b": 1.75, "at 50° from c": 1.78}, "birefringence_at_long_wavelengths": 0.042, "birefringence_at_589_nm": 0.045, "abbe_number": 55, "onset_of_direct_absorption_at_1_per_μm_eV": 5.31, "onset_above_band_gap_eV": 0.43, "onset_of_direct_absorption_at_10_per_μm_eV": 6.13, "direct_absorption_at_589_nm_per_μm": 0, "efficiency_of_an_ideal_solar_cell_0.5_μm_thick_by_direct_absorption_percent": 0.0}, "ground_state": {"method": "r²SCAN+U", "program": "dft", "energy_above_hull_meV_per_atom": 21, "magnetic_order": "antiferromagnetic"}, "notes_on_the_results": {"notes": ["Every transition is moved up by 1.25 eV, which makes the least direct gap 4.92 eV, as in HSE06. The band gap in HSE06 is 4.88 eV, and without phonons nothing is absorbed between the two.", "The transition across r²SCAN+U's least direct gap is forbidden or nearly so: its Kane energy 2|p|²/m is under 0.01 eV. The first transition at that point whose mean Kane energy is 1 eV or more lies 2.59 eV higher.", "Direct absorption that is under 1 per μm, but can still matter in a thick piece, begins at the least direct gap of 4.92 eV.", "Some polarisation reaches 1 per μm at 5.29 eV, and at 5.38 eV all of them do, a spread of 0.09 eV. The first polarisation lies perpendicular to the bc plane and the last along b, 90° apart.", "Up to 12 eV, the mean ε₂, smoothed, has peaks of 1.0 at 6.3 eV, 1.7 at 7.7 eV and 1.7 at 8.7 eV."]}, "run_times": {"this_property": ["HSE06 single point with band energies (40 atoms, 16 k-points, bands at 4 k-points, spin-polarised): 79 s on 16 vCPUs (AMD EPYC).", "r²SCAN+U single point with independent-particle optics, 2 runs (40 atoms, 112 k-points, spin-polarised): 70 s (1 k-point for the optics, 103 empty bands) and 29 min (141 empty bands) on 16 vCPUs (AMD EPYC).", "Together these used 8.3 vCPU-hours."]}}